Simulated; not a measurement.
{"formula": "ZnInGeAs3", "space_group": "Cm", "property": "point defect", "of": {"defect": "Al on Zn's site"}, "method": {"name": "r²SCAN+rVV10 supercell at one k-point, searched from several starting structures in PBEsol, corrected for its size, and set against HSE06's band edges", "program": "VASP 6.6.1, with our DFT code for the band edges and the permittivity, and pydefect 0.10.1 for the correction", "known_error": "Twenty donors' levels were 0.15 eV from measured ones on average, but the seven deeper than 0.1 eV were 0.4 off and the worst 1.4; formation energies were 0.5 eV off for Schottky and Frenkel pairs, nearly all in halides, and a like calculation of neutral oxygen vacancies was 0.8 eV off; those tests had no host whose gap r²SCAN closes."}, "notes": ["Charges from +1 to −1 were calculated, in a supercell of 48 atoms whose images lie 10.0 Å apart. There, at one mean-value k-point, away from Γ, VASP relaxed ten defect structures with PBEsol, and then, with r²SCAN+rVV10, the best at each charge that the defect held. A relaxation stops, often at its first step in the second functional, once it is predicted to gain under 4 meV more in the first or 8 meV in the second, and that gain is counted. One that runs out of steps may have up to 50 meV left. The size correction (after Kumagai and Oba) uses a static permittivity of 14.4 to 15.1 by axis, from our DFT code's perturbation theory with r²SCAN. That functional gives this crystal next to no gap, so the permittivity is a rough one, from a coarse k-mesh that avoids the points of high symmetry."], "caution": "Some of these results are doubtful; see the notes after them.", "values": {"host_band_gap_eV": 0.3, "stable_charges": [1, 0], "further_charges_may_be_stable": true, "transition_levels": [{"charges": "+1/0", "above_valence_band_eV": 0.3, "below_conduction_band_eV": 0.0, "kind": "shallow donor"}], "formation_energy_with_fermi_level_at_valence_band_top_eV": {"+1": -0.13, "0": 0.17}, "formation_energy_with_fermi_level_in_mid_gap_eV": 0.02, "growth_for_these_energies": {"favours_the_defect": "most", "chemical_potentials_from_elements_at_0_K_eV": {"Al": -1.11, "Zn": -0.64}, "in_equilibrium_with": ["the phases into which the crystal would decompose, in its place", "solid InAs from the Materials Project", "solid ZnGeAs₂ from the Materials Project", "solid GeAs from the Materials Project", "solid InAlAs₂ from Alexandria"]}}, "structure": {"cell": {"a": 13.531, "b": 4.082, "c": 5.804, "beta": 115.29}, "sites": [["Zn", "2a", 0, 0, 0], ["In", "2a", 0.3321, 0, 0.3172], ["Ge", "2a", 0.662, 0, 0.6373], ["As", "2a", 0.1545, 0, 0.8793], ["As", "2a", 0.5065, 0, 0.229], ["As", "2a", 0.8328, 0, 0.5982]], "relaxed_in": "r²SCAN+rVV10", "starting_structure": "a calculated one from the Alexandria database"}, "ground_state": {"method": "r²SCAN+rVV10", "program": "our DFT code", "energy_above_hull_meV_per_atom": 26, "magnetic_order": "none"}, "notes_on_the_results": {"notes": ["Aligned by the mean electrostatic potential, HSE06's valence-band top lies 0.17 eV below r²SCAN+rVV10's, and its conduction-band bottom 0.14 eV above r²SCAN+rVV10's, whose gap is 0.00 eV with the supercell's settings. Since its bands meet or nearly do, r²SCAN+rVV10's edges needn't be the same states as HSE06's, so whatever rests on them is rough. Unless it is said below, a deep level stays put while those edges move, so its depth changes by that edge's shift.", "The level (+1/0) is shallow: no deeper state of its electron was found by a search that began in PBEsol, and a hydrogen-like model with a calculated band mass of 0.069 free-electron masses binds it by under 0.01 eV.", "At a charge of +1, it has 4 As at 2.45 to 2.50 Å, where Zn had 4 As at 2.42 to 2.47 Å.", "These energies put the crystal 26 meV per atom above its competing phases of other formulas, which is within the functional's error, so it is taken as level with them, which narrows the chemical potentials' range or fixes them.", "At a charge of −1 the extra electrons spread widely from each of the search's usual starting structures that settled in PBEsol, whose conduction band lies too low. A DX centre isn't ruled out.", "With the Fermi level at the valence-band top, the formation energy is 2.64 eV at a charge of −1. By these runs that charge is never stable, and in a larger cell the defect may not keep it.", "With the Fermi level less than 0.13 eV above the valence-band top its energy is below zero, so it would form until it had pushed the Fermi level back.", "With so narrow a gap in r²SCAN the bands are far from parabolic, so the band mass is rough, and so is a shallow level's depth. Only the nearest neighbours are listed, so longer bonds may be left out.", "The remaining notes are on the crystal's structure and ground state.", "The ground state's bands, in r²SCAN+rVV10, touch or overlap only slightly, and that functional can close a real gap."]}, "run_times": {"this_property": ["Our DFT code, r²SCAN single point, 2 runs (6 atoms): 9 s (64 k-points) and 33 s (576 k-points) on 4 vCPUs.", "Our DFT code, r²SCAN single point with band energies, 2 runs (6 atoms, 320 k-points): 16 s (bands at 414 k-points) and 26 s (bands at 1,353 k-points) on 16 vCPUs (AMD EPYC).", "Our DFT code, r²SCAN single point with band energies, 2 runs (6 atoms): 9 s (135 k-points, bands at 4 k-points) and 12 s (320 k-points, bands at 15 k-points) on 4 vCPUs (AMD EPYC).", "Our DFT code, HSE06 single point with band energies, 4 runs (6 atoms, 135 k-points): from 96 s (bands at 4 k-points) to 2.7 min (bands at 6 k-points) on 16 vCPUs (AMD EPYC), summing to 9.1 min.", "Our DFT code, r²SCAN DFPT permittivity and Born charges with their ground state (6 atoms, 72 k-points): 81 s on 16 vCPUs (AMD EPYC).", "Our DFT code, r²SCAN DFPT Γ-point phonons with their ground state (6 atoms, 72 k-points): 6.0 min on 16 vCPUs (AMD EPYC).", "pydefect, finite-size charge corrections, 10 runs: 2 s each on 4 vCPUs (AMD EPYC), summing to 20 s.", "Its runs, timed or not, include those on the perfect crystal, and any on an element, but not those behind its hull of competing phases."]}}